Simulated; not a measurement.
{"material": "amorphous Zr₅₃Cu₂₆Al₂₁", "family": "amorphous metals", "design": {"base": "Zr", "second": "Al", "second_percent": 21, "third": "Cu", "third_percent": 26, "fourth": null, "fourth_percent": 0}, "nominal_atomic_percent": {"Al": 21.0, "Cu": 26.0, "Zr": 53.0}, "method": "One cell of this glass, which learned potentials quenched from the melt and DFT then relaxed. One cell's values scatter about the glass's. So fast a quench leaves more disorder than a real glass has, and the composition may really crystallise or unmix. VASP then calculated the cells in r²SCAN at one k-point, without spin. A cell counts as relaxed if no force is over 0.15 eV/Å. For the moduli, our DFT code relaxed the atoms of this cell further, to a tolerance of 0.01 eV/Å, in r²SCAN at one k-point, at VASP's volume and with spin treated as in VASP. No atom moved by more than 0.05 Å. Our DFT code then relaxed the atoms again under each of six strains, at ±1%. A cell gives no moduli if an atom then moves by over 0.15 Å. One k-point is coarse for a metal, so a finer mesh could move the moduli either way. The moduli are Voigt's averages, an upper bound. Neighbours are counted within the mean of their solid-angle shells, and their means are over the atoms. The mean bond length averages each kind of bond's median. The formation energy is from the elements' crystals and molecules, whose runs had their own cutoff and k-meshes, with no correction.", "check_against_measurements": {"summary": "Against measurements on amorphous metals, this method's mean error, and its root-mean-square error in a change, were: density 3% high and 9% (31 cases); Young's modulus 9% low and 17% (58 cases, and 2 with no value). Over amorphous materials of all sorts, they were 1% high and 2% for 50 bond lengths, and 1% high and 13% for 53 coordination numbers. No formation energy or thermal conductivity was compared. Magnetisations were compared almost only for alloys rich in Fe, Co and Ni. The spins start parallel, so a dilute alloy can keep a moment here and really be no ferromagnet, as Co₄₅Y₅₅ did, with 0.12 T. Moduli for which DFT relaxed the atoms under strain, as here, weren't compared with measurements. In those that were, a learned potential proposed how the atoms shift, which relaxes them less fully, and so gives stiffer values. So this record's method is probably further below measured moduli, on average, than that comparison shows.", "properties": {"density": {"bar": "missed, with an error in a change of 9%, against a bar of 5.5% and 80% for predicting no change", "least_change_taken_as_resolved": "10%"}, "Young's modulus": {"bar": "unchecked", "least_change_taken_as_resolved": "22%"}}}, "atoms_in_the_cell": {"Al": 21, "Cu": 27, "Zr": 54}, "density_g_per_cm3": 6.272, "youngs_modulus_gpa": 73.38, "mean_coordination": 11.98, "mean_bond_length_angstrom": 2.971, "formation_energy_ev_per_atom": -0.182, "bulk_modulus_gpa": 108.648, "shear_modulus_gpa": 26.444, "failures": [], "structure_from_the_learned_potential": {"cubic_cell_side_angstrom": 12.399, "positions_angstrom": {"Al": [[4.778, 10.884, 8.192], [3.731, 4.761, 6.259], [9.368, 10.151, 8.819], [1.224, 10.207, 10.892], [9.823, 7.586, 1.271], [8.689, 11.8, 3.62], [5.01, 10.771, 2.817], [4.041, 0.576, 6.761], [9.726, 3.645, 9.793], [9.362, 5.247, 6.419], [6.42, 0.928, 11.727], [0.701, 8.661, 2.156], [10.786, 3.89, 0.253], [2.231, 8.116, 12.38], [2.212, 8.281, 7.342], [5.253, 5.376, 4.141], [2.414, 4.395, 1.139], [3.624, 6.326, 8.375], [3.154, 1.276, 9.105], [8.117, 9.708, 5.11], [12.006, 0.334, 6.611]], "Cu": [[1.847, 12.328, 5.966], [10.238, 2.016, 5.422], [8.863, 7.921, 9.891], [0.046, 3.725, 2.12], [7.628, 8.078, 12.083], [10.909, 12.07, 4.459], [11.527, 9.118, 9.573], [11.708, 4.93, 10.574], [3.571, 7.033, 5.398], [11.324, 6.888, 3.101], [11.631, 2.247, 10.409], [11.76, 1.729, 0.728], [6.034, 11.228, 0.577], [7.225, 10.512, 7.652], [0.889, 3.464, 11.959], [8.409, 5.474, 8.743], [0.773, 1.33, 8.614], [9.749, 5.101, 2.146], [12.243, 8.959, 12.368], [4.27, 0.567, 1.028], [7.925, 1.349, 4.907], [10.94, 7.132, 5.728], [10.824, 0.195, 11.635], [10.905, 7.32, 11.177], [3.082, 9.118, 3.067], [9.333, 2.193, 11.837], [1.05, 5.864, 3.025]], "Zr": [[6.963, 3.467, 10.33], [3.744, 8.763, 9.954], [1.021, 7.271, 9.813], [8.818, 0.652, 9.717], [8.687, 12.237, 0.72], [8.078, 2.814, 7.381], [8.809, 5.731, 11.595], [3.982, 2.602, 11.5], [4.83, 3.377, 2.165], [8.497, 7.949, 7.217], [10.616, 9.445, 3.658], [9.797, 9.813, 11.688], [5.419, 8.418, 7.052], [10.964, 6.48, 8.453], [1.055, 5.524, 6.72], [6.838, 10.325, 10.369], [1.55, 3.911, 9.356], [5.467, 2.654, 5.377], [4.643, 3.637, 8.598], [1.899, 11.052, 8.323], [8.724, 6.971, 4.131], [0.877, 10.865, 4.057], [6.126, 0.868, 8.773], [3.499, 6.692, 2.257], [1.872, 1.598, 1.533], [6.287, 6.949, 9.628], [0.111, 6.148, 0.565], [5.726, 8.267, 4.088], [5.632, 5.421, 12.202], [5.097, 8.702, 0.463], [2.446, 3.893, 3.937], [7.753, 9.565, 2.135], [3.112, 5.753, 11.159], [0.972, 7.823, 4.776], [1.939, 2.551, 6.553], [9.928, 1.979, 2.707], [7.673, 3.367, 1.014], [6.117, 11.665, 5.406], [11.785, 11.498, 1.493], [3.458, 10.133, 5.465], [2.503, 10.82, 1.134], [0.29, 1.662, 4.087], [1.322, 0.634, 11.25], [11.663, 9.635, 6.817], [6.877, 6.462, 1.949], [7.953, 3.941, 4.209], [11.377, 4.567, 4.513], [11.38, 3.122, 7.581], [6.454, 5.543, 6.716], [3.515, 0.733, 3.914], [4.074, 11.615, 10.965], [9.209, 12.071, 6.641], [11.497, 11.84, 9.292], [6.506, 0.918, 2.551]]}}, "structure_relaxed_by_dft": {"cubic_cell_side_angstrom": 12.404, "positions_angstrom": {"Al": [[4.805, 10.875, 8.225], [3.783, 4.815, 6.218], [9.398, 10.14, 8.835], [1.258, 10.219, 10.854], [9.794, 7.522, 1.259], [8.764, 11.794, 3.64], [4.992, 10.804, 2.849], [4.05, 0.589, 6.785], [9.671, 3.618, 9.762], [9.428, 5.226, 6.478], [6.431, 0.987, 11.769], [0.701, 8.646, 2.14], [10.761, 3.896, 0.242], [2.261, 8.141, 12.371], [2.172, 8.29, 7.344], [5.355, 5.389, 4.148], [2.381, 4.369, 1.114], [3.658, 6.349, 8.393], [3.098, 1.296, 9.133], [8.104, 9.673, 5.068], [12.036, 0.28, 6.626]], "Cu": [[1.887, 12.362, 5.921], [10.267, 1.944, 5.423], [8.887, 7.932, 9.888], [0.004, 3.737, 2.126], [7.641, 8.054, 12.069], [10.977, 11.982, 4.513], [11.572, 9.164, 9.632], [11.636, 4.931, 10.518], [3.564, 7.065, 5.303], [11.329, 6.834, 3.064], [11.578, 2.255, 10.411], [11.752, 1.748, 0.695], [5.967, 11.27, 0.602], [7.226, 10.414, 7.733], [0.825, 3.474, 11.963], [8.467, 5.51, 8.765], [0.745, 1.321, 8.597], [9.736, 5.058, 2.16], [12.281, 8.973, 12.33], [4.285, 0.598, 1.073], [7.96, 1.347, 4.914], [10.954, 7.136, 5.704], [10.757, 0.244, 11.656], [10.89, 7.327, 11.184], [3.116, 9.105, 3.009], [9.235, 2.247, 11.856], [1.073, 5.865, 2.95]], "Zr": [[6.898, 3.538, 10.308], [3.747, 8.764, 9.92], [1.039, 7.264, 9.816], [8.755, 0.648, 9.728], [8.702, 12.272, 0.779], [8.093, 2.781, 7.379], [8.756, 5.679, 11.581], [3.922, 2.595, 11.535], [4.791, 3.352, 2.216], [8.575, 7.925, 7.203], [10.632, 9.382, 3.657], [9.807, 9.827, 11.725], [5.419, 8.398, 6.997], [11.031, 6.633, 8.404], [1.071, 5.544, 6.74], [6.858, 10.36, 10.449], [1.512, 3.852, 9.391], [5.514, 2.645, 5.36], [4.537, 3.649, 8.61], [1.872, 11.095, 8.309], [8.738, 6.948, 4.155], [0.942, 10.793, 4.033], [6.033, 0.931, 8.847], [3.537, 6.659, 2.233], [1.849, 1.544, 1.534], [6.308, 7.018, 9.64], [0.121, 6.158, 0.491], [5.74, 8.292, 4.011], [5.653, 5.426, 12.223], [5.122, 8.724, 0.457], [2.456, 3.907, 3.917], [7.74, 9.612, 2.088], [3.127, 5.771, 11.19], [0.993, 7.794, 4.762], [1.943, 2.585, 6.559], [9.968, 1.962, 2.693], [7.573, 3.416, 1.092], [6.132, 11.644, 5.457], [11.791, 11.547, 1.543], [3.489, 10.132, 5.455], [2.48, 10.824, 1.106], [0.292, 1.654, 4.073], [1.277, 0.643, 11.272], [11.648, 9.673, 6.767], [6.917, 6.522, 1.934], [8.044, 3.961, 4.266], [11.416, 4.519, 4.559], [11.387, 3.073, 7.583], [6.505, 5.474, 6.781], [3.581, 0.788, 3.898], [4.055, 11.635, 10.982], [9.205, 12.027, 6.678], [11.468, 11.886, 9.331], [6.53, 0.936, 2.597]]}}, "run_times": ["tight r²SCAN relaxation in our DFT code, 6 runs (98 to 102 atoms): 44 to 136 s each on 16 vCPUs (AMD EPYC).", "r²SCAN relaxations in our DFT code at a strain of each sign, 21 runs (98 to 102 atoms): 62 to 181 s each on 16 vCPUs (AMD EPYC, Intel Xeon)."]}